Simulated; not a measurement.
{"material": "amorphous Hf₃₆Ta₂₉Al₁₈Zr₁₇ oxide", "family": "amorphous high-κ oxides", "design": {"base": "Hf", "second": "Al", "second_percent": 18, "third": "Zr", "third_percent": 17, "fourth": "Ta", "fourth_percent": 29, "nitrogen": 0}, "nominal_atomic_percent": {"Al": 5.89, "Hf": 11.78, "O": 67.27, "Ta": 9.49, "Zr": 5.56}, "method": "One cell of this glass, which learned potentials quenched from the melt and DFT then relaxed. One cell's values scatter about the glass's. Springs kept the hot anions from pairing. So fast a quench leaves more disorder than a real glass has, and the composition may really crystallise or unmix. VASP then calculated the cells in r²SCAN+rVV10 at one k-point, without spin. A cell counts as relaxed if no force is over 0.15 eV/Å. A learned potential proposes how the ions follow a strain or a field, and directions in which it slides are pinned. That can leave one cell's modulus a fifth too high. The moduli are Voigt's averages, an upper bound. Neighbours are counted within 1.32 times the cation's usual distance to its three nearest anions, and their means are over the cations. The mean bond length averages each kind of bond's median. The formation energy is from the elements' crystals and molecules, whose runs had their own cutoff and k-meshes, with no correction. The electrons' responses are plain r²SCAN's. The spectrum is of independent electrons on a finer mesh, with the empty bands raised by HSE06's shift. Tauc's line is fitted where α is 30,000 to 200,000 per cm, and no gap is given where it ends well below the cells' lowest transitions. The index is at 633 nm, from ε∞ in a finite field, with that spectrum's dispersion.", "check_against_measurements": {"summary": "Against measurements on dense films and bulk glasses of oxides and oxynitrides, this method's mean error, and its root-mean-square error in a change, were: density 1% low and 5% (45 cases); Young's modulus 18% low and 21% (29 cases); index 1% high and 3% (34 cases); dielectric constant κ 3% low and 37% (76 cases); Tauc gap 13% low and 23% (31 cases, and 1 with no value). Over amorphous materials of all sorts, they were 1% high and 2% for 50 bond lengths, and 1% high and 13% for 53 coordination numbers. No formation energy or thermal conductivity was compared.", "properties": {"density": {"bar": "met", "least_change_taken_as_resolved": "12%"}, "Young's modulus": {"bar": "missed, with an error in a change of 21% (23% among films), against a bar of 11% and 64% for predicting no change", "least_change_taken_as_resolved": "26%"}, "refractive index": {"bar": "missed, with an error in a change of 4.1% among films, against a bar of 3.5% and 19% for predicting no change", "least_change_taken_as_resolved": "7%"}, "dielectric constant κ": {"bar": "missed, with an error in a change of 37% (45% among films), against a bar of 15% and 90% for predicting no change", "least_change_taken_as_resolved": "57%"}, "Tauc gap": {"bar": "missed, with an error in a change of 23%, against a bar of 9% and 39% for predicting no change", "least_change_taken_as_resolved": "26%"}, "mean bond length": {"bar": "missed, with an error in a change of 2.7% among films, against a bar of 2% and 22% for predicting no change", "least_change_taken_as_resolved": "4%"}, "mean coordination number": {"bar": "missed, with an error in a change of 13% (15% among films), against a bar of 10% and 69% for predicting no change", "least_change_taken_as_resolved": "17%"}}}, "atoms_in_the_cell": {"Al": 6, "Hf": 12, "O": 70, "Ta": 10, "Zr": 6}, "density_g_per_cm3": 7.482, "youngs_modulus_gpa": 150.802, "mean_coordination": 6.059, "mean_bond_length_angstrom": 2.038, "formation_energy_ev_per_atom": -3.415, "static_dielectric_constant": 17.447, "refractive_index": 2.066, "tauc_gap_ev": 4.946, "bulk_modulus_gpa": 126.446, "shear_modulus_gpa": 57.946, "electronic_dielectric_constant": 4.128, "hse06_gap_between_levels_at_gamma_ev": 4.812, "failures": [], "structure_from_the_learned_potential": {"cubic_cell_side_angstrom": 10.907, "positions_angstrom": {"Al": [[2.387, 3.868, 5.907], [8.154, 9.251, 3.679], [3.872, 0.666, 2.046], [2.443, 1.345, 10.219], [10.253, 3.041, 6.007], [5.169, 2.815, 10.505]], "Hf": [[7.062, 0.314, 8.757], [6.864, 6.155, 2.494], [3.899, 6.354, 4.97], [0.564, 3.114, 2.946], [10.275, 5.815, 7.021], [4.066, 3.75, 2.528], [5.023, 8.264, 8.278], [9.797, 10.61, 6.551], [9.966, 6.581, 3.346], [6.862, 0.851, 1.385], [5.469, 5.705, 10.368], [7.239, 3.703, 7.646]], "O": [[2.805, 10.721, 3.422], [1.379, 7.82, 9.655], [6.531, 9.449, 4.648], [7.772, 2.663, 1.665], [6.982, 5.55, 7.009], [3.001, 8.422, 7.802], [5.191, 10.428, 1.657], [0.602, 9.845, 4.915], [7.882, 7.655, 1.222], [5.001, 0.752, 5.679], [4.977, 7.222, 6.502], [0.866, 5.474, 8.741], [8.054, 7.445, 3.864], [2.814, 7.991, 4.997], [8.973, 0.322, 0.635], [8.365, 3.201, 9.519], [7.537, 9.873, 2.09], [5.301, 10.369, 8.339], [7.717, 0.691, 6.755], [4.945, 2.02, 1.292], [8.754, 10.473, 4.795], [6.496, 1.441, 10.385], [5.973, 1.969, 7.921], [0.684, 4.182, 6.198], [4.519, 4.312, 0.556], [9.434, 6.347, 8.885], [0.388, 9.619, 7.455], [5.753, 6.558, 4.185], [9.208, 3.989, 7.092], [6.789, 8.658, 7.328], [8.813, 10.158, 8.344], [0.443, 0.888, 2.589], [0.997, 7.175, 6.812], [4.002, 6.44, 9.122], [9.9, 5.888, 5.095], [3.756, 2.269, 9.564], [1.612, 2.313, 4.579], [7.29, 9.736, 10.378], [0.736, 1.643, 10.223], [2.832, 10.693, 6.329], [10.484, 1.454, 6.602], [10.192, 2.78, 1.327], [9.781, 9.061, 2.811], [1.633, 5.92, 0.323], [5.419, 6.903, 1.24], [3.439, 4.343, 4.538], [0.855, 7.59, 3.434], [3.411, 5.93, 2.732], [4.327, 8.85, 10.327], [8.939, 7.564, 6.752], [3.004, 5.399, 6.756], [5.91, 4.084, 9.301], [4.155, 1.863, 3.513], [0.268, 9.924, 0.786], [7.025, 1.362, 3.563], [2.664, 0.352, 0.762], [6.125, 4.244, 3.052], [3.159, 2.394, 6.552], [2.666, 10.906, 9.093], [10.493, 7.275, 1.219], [7.177, 3.24, 5.465], [9.729, 8.398, 10.137], [2.264, 3.122, 1.966], [9.656, 2.987, 4.261], [10.087, 4.977, 0.091], [0.551, 5.157, 2.816], [6.47, 7.387, 9.569], [2.318, 8.468, 1.542], [8.564, 4.997, 2.852], [7.256, 5.126, 0.517]], "Ta": [[10.742, 0.979, 0.803], [1.835, 6.587, 2.016], [2.311, 6.526, 8.16], [3.053, 1.115, 4.883], [6.768, 0.321, 5.179], [1.733, 9.044, 6.284], [9.164, 9.084, 0.933], [7.746, 3.292, 3.711], [10.807, 6.605, 10.311], [8.64, 3.849, 0.294]], "Zr": [[5.982, 8.779, 0.684], [2.422, 9.364, 10.466], [8.331, 8.128, 8.622], [1.04, 9.631, 2.896], [6.973, 7.192, 5.859], [4.101, 1.069, 7.804]]}}, "structure_relaxed_by_dft": {"cubic_cell_side_angstrom": 10.866, "positions_angstrom": {"Al": [[2.372, 3.842, 5.854], [8.122, 9.242, 3.646], [3.813, 0.685, 2.035], [2.398, 1.397, 10.159], [10.242, 3.005, 5.992], [5.155, 2.819, 10.45]], "Hf": [[7.06, 0.335, 8.736], [6.845, 6.14, 2.461], [3.924, 6.304, 4.961], [0.565, 3.073, 2.941], [10.205, 5.782, 7.002], [4.066, 3.734, 2.505], [5.001, 8.241, 8.246], [9.806, 10.547, 6.541], [9.924, 6.495, 3.356], [6.807, 0.84, 1.39], [5.451, 5.689, 10.316], [7.226, 3.686, 7.596]], "O": [[2.768, 10.69, 3.405], [1.387, 7.756, 9.619], [6.523, 9.397, 4.658], [7.728, 2.645, 1.671], [7.064, 5.565, 6.982], [2.981, 8.381, 7.775], [5.122, 10.402, 1.637], [0.574, 9.807, 4.918], [7.831, 7.624, 1.185], [4.993, 0.746, 5.666], [4.99, 7.184, 6.486], [0.856, 5.423, 8.727], [8.054, 7.44, 3.8], [2.81, 7.923, 4.975], [8.919, 0.324, 0.638], [8.336, 3.138, 9.485], [7.45, 9.817, 2.072], [5.285, 10.339, 8.357], [7.743, 0.746, 6.755], [4.916, 2.03, 1.282], [8.724, 10.438, 4.794], [6.464, 1.449, 10.359], [5.952, 1.957, 7.897], [0.677, 4.198, 6.154], [4.492, 4.31, 0.54], [9.375, 6.32, 8.85], [0.416, 9.551, 7.477], [5.777, 6.509, 4.179], [9.198, 3.915, 7.098], [6.767, 8.673, 7.307], [8.809, 10.144, 8.336], [0.422, 0.881, 2.579], [0.978, 7.115, 6.767], [3.992, 6.405, 9.074], [9.717, 5.812, 5.103], [3.737, 2.284, 9.515], [1.614, 2.33, 4.575], [7.284, 9.693, 10.335], [0.693, 1.687, 10.142], [2.839, 10.617, 6.289], [10.53, 1.424, 6.577], [10.149, 2.762, 1.331], [9.733, 9.155, 2.758], [1.62, 5.888, 0.363], [5.378, 6.876, 1.238], [3.466, 4.299, 4.513], [0.798, 7.574, 3.439], [3.415, 5.91, 2.746], [4.273, 8.822, 10.285], [8.955, 7.64, 6.715], [3.008, 5.352, 6.719], [5.909, 4.078, 9.247], [4.155, 1.845, 3.495], [0.281, 9.886, 0.729], [6.997, 1.34, 3.555], [2.601, 0.396, 0.744], [6.102, 4.223, 3.026], [3.15, 2.383, 6.525], [2.63, 0.027, 9.051], [10.407, 7.246, 1.235], [7.13, 3.207, 5.451], [9.73, 8.363, 10.081], [2.263, 3.066, 1.949], [9.619, 2.966, 4.257], [10.05, 4.943, 0.098], [0.569, 5.121, 2.849], [6.437, 7.379, 9.541], [2.286, 8.449, 1.55], [8.539, 4.953, 2.803], [7.22, 5.091, 0.514]], "Ta": [[10.703, 0.969, 0.769], [1.833, 6.575, 2.045], [2.297, 6.477, 8.124], [3.071, 1.109, 4.879], [6.779, 0.323, 5.194], [1.724, 8.983, 6.251], [9.114, 9.058, 0.903], [7.711, 3.263, 3.687], [10.759, 6.57, 10.278], [8.607, 3.808, 0.3]], "Zr": [[5.93, 8.749, 0.675], [2.369, 9.352, 10.396], [8.304, 8.127, 8.592], [1.013, 9.609, 2.882], [6.986, 7.209, 5.822], [4.092, 1.062, 7.787]]}}, "run_times": ["melt and quench on the learned potential PET-MAD-S 1.6 (with VASP's single points, to correct its pressure), 6 runs (97 to 104 atoms): 5,967 to 9,917 s each on 4 vCPUs (AMD EPYC).", "r²SCAN+rVV10 relaxation in VASP, 6 runs (97 to 104 atoms): 416 to 3,938 s each on 16 vCPUs (AMD EPYC, Intel Xeon).", "r²SCAN response to a field in VASP, 4 runs (97 to 104 atoms): 972 to 3,956 s each on 16 vCPUs (AMD EPYC, Intel Xeon).", "r²SCAN+rVV10 force constants in VASP, 4 runs (97 to 104 atoms): 518 to 965 s each on 16 vCPUs (AMD EPYC, Intel Xeon).", "r²SCAN+rVV10 elastic constants in VASP, 6 runs (97 to 104 atoms): 714 to 1,522 s each on 16 vCPUs (AMD EPYC, Intel Xeon).", "HSE06 levels in VASP, 4 runs (97 to 104 atoms): 187 to 331 s each on 16 vCPUs (AMD EPYC, Intel Xeon).", "r²SCAN optical spectrum in VASP, 4 runs (97 to 104 atoms): 595 to 900 s each on 16 vCPUs (AMD EPYC, Intel Xeon)."]}